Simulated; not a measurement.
{"material": "amorphous Si₂N₂O", "defect": "interstitial N", "method": "These results are calculated by density functional theory, in the hybrid HSE06 unless a key names another functional. The film is modelled by 6 periodic cells, with no surface, which were chosen from 32 for a low energy, a wide gap and few dangling bonds. First the learned potential PET-MAD-S 1.6 quenched 1 from the melt at about 60 K/ps, with springs to keep hot anions from pairing; learned NEP potentials quenched 5 from the melt at about 4 K/ps and a chosen density, with springs against gas molecules, and the learned PET-MAD-S 1.6 annealed those. r²SCAN then aged each by keeping whichever of over 100 local disturbances lowered it, and r²SCAN+rVV10 relaxed it to zero stress. Plain r²SCAN then relaxed its atoms once more. Each site is a random hollow of a cell. The film only relaxes about the defect, and isn't melted or annealed with it. The search can move the defect by a bond or more, and to another place at each charge. Our plane-wave PAW DFT code relaxed each charge at fixed volume and spin, first in r²SCAN (500 eV) from distorted starts and from the neighbouring charges' structures, and then in HSE06 (450 eV) from the best of those, at the k-point (¼, ¼, ¼), with Γ too for the band edges. Spin–orbit coupling and zero-point motion are left out. Charged cells have Kumagai and Oba's correction, and vertical levels that of Gake et al., both in our own code, with the film's dielectric constants from perturbation theory in r²SCAN, at Γ in one to three of its cells.", "known_error": "In our tests, mostly on vacancies, H and main-group guests in oxides and nitrides, a site's thermodynamic level in HSE06 moved by 0.05 eV in VASP at the same structures (root mean square), by 0.2 in a cell four times as large, and by 0.2 with 60% more starts, which moved a mean of six sites by 0.1. Most hardly moved, and a few by 1 eV or more. Those starts moved HSE06's vertical levels by 0.4 eV, and formation energies in both HSE06 and r²SCAN by 0.2, apart from two sites in Si₃N₄. Where we compared them, HSE06's gaps of such cells lay from about 1.5 eV under measured ones (SiO₂ and AlN) to about 1 over (Nb₂O₅), so whether a level near an edge is in a real film's gap isn't settled.", "check_against_measurements": "We found no measured level of an identified defect in an amorphous nitride. In HSE06, eleven vertical levels in amorphous oxides were 0.9 eV from measured absorption, photoemission and detrapping energies (root mean square), which misses our bar of 0.6, though an absorption also has the attraction that these leave out. The error in a change was 1.2 eV, against 2.1 for predicting none. HSE06's thermodynamic levels in two silicate glasses failed against redox potentials in melts: under 80% of pairs were in order, and changes were worse than predicting none. A melt compensates each charge and these cells don't, and the errors follow the defect's charge, by about 1 eV for each unit.", "definitions": "A level is the Fermi level at which two relaxed charges are equal in energy, whatever barrier lies between them. A vertical level keeps the atoms of its first charge, and has no attraction between electron and hole. Each method's edges are its own highest filled and lowest empty levels of the same cell with nothing added. They can be tail states, and they and the film's own traps can lie on the miscoordinated atoms that a fast quench leaves. U is the level at which a charge gains an electron less that at which it loses one. It is given only at sites where every carrier is on or beside the defect, so its mean needn't be the difference of the mean levels. A carrier counts as spread if under about half of it lies in a sphere of 15 atoms' volume. So small a cell can't hold a shallow, hydrogen-like state. A state with no unpaired electron is spin-restricted. Each method has its own state of each charge, which is the lowest that it found, except that one with a spread carrier has to be 0.7 eV lower to count, and one with a carrier trapped elsewhere 0.5 eV. Charges that weren't tried can be lower, as the film itself can trap further carriers. A bond is any contact within 0.45 Å of the covalent radii's sum that no third atom bridges at over 80°. Formation energies have the Fermi level at the method's own valence edge, and exchange atoms with N₂ molecules. They leave out what the glass itself gained, where undoing the defect shows a gain. An atom's spin or share is that in its Voronoi cell.", "charges_tried": ["+1", "0", "−1", "−2"], "charges_left_out_as_too_large_for_the_cell": ["−3"], "site": "3 of 6", "place_angstrom": [9.88, 8.8, 6.12], "the_host_cells_atoms_by_number_of_bonds_in_r2scan": {"N": {"2": 1, "3": 42, "4": 1}, "O": {"2": 22}, "Si": {"4": 44}}, "structure_before_relaxing_made_from_the_r2scan_host": {"lattice_angstrom": [[10.882, 0.043, 0.028], [0.043, 10.531, -0.112], [0.028, -0.112, 10.928]], "positions_angstrom": {"N1": [3.54, 1.75, 7.59], "N2": [4.37, 1.35, 4.31], "N3": [6.91, 5.54, 5.62], "N4": [8.77, 7.48, 9.7], "N5": [7.25, 0.51, 3.97], "N6": [9.35, 7.92, 1.51], "N7": [2.83, 6.59, 3.69], "N8": [6.58, 8.0, 3.61], "N9": [4.87, 3.47, 5.88], "N10": [1.33, 0.74, 10.61], "N11": [2.66, 8.43, 6.0], "N12": [3.5, 10.51, 1.54], "N13": [9.22, 5.3, 0.28], "N14": [0.47, 10.29, 5.78], "N15": [8.69, 10.05, 10.65], "N16": [6.85, 6.48, 1.31], "N17": [10.92, 7.11, 3.71], "N18": [3.89, 5.09, 1.37], "N19": [2.04, 6.16, 10.32], "N20": [1.95, 9.88, 8.11], "N21": [6.34, 1.31, 6.62], "N22": [5.47, 5.63, 9.98], "N23": [1.88, 7.98, 1.6], "N24": [10.77, 5.55, 8.6], "N25": [2.93, 4.0, 3.85], "N26": [4.69, 7.68, 1.34], "N27": [8.09, 1.67, 8.77], "N28": [4.8, 7.43, 5.56], "N29": [6.72, 2.89, 4.08], "N30": [7.58, 9.65, 8.17], "N31": [2.05, 2.85, 5.73], "N32": [10.25, -0.04, 8.55], "N33": [5.35, 5.42, 3.75], "N34": [8.02, 5.11, 8.52], "N35": [9.54, 5.86, 6.01], "N36": [0.86, 2.49, 1.92], "N37": [0.3, 8.65, 10.29], "N38": [3.69, 9.12, 3.49], "N39": [1.55, 3.73, 10.6], "N40": [7.3, 3.44, 10.73], "N41": [10.88, 4.27, 4.09], "N42": [4.73, 9.72, 7.41], "N43": [5.84, 3.13, 8.7], "N44": [8.96, 3.05, 2.29], "O45": [6.29, 0.71, 10.39], "O46": [0.34, 7.77, 7.07], "O47": [1.95, 0.72, 3.89], "O48": [6.03, 8.27, 9.91], "O49": [2.86, 8.91, 10.51], "O50": [10.34, 1.63, 4.09], "O51": [3.95, 7.26, 8.25], "O52": [1.28, 5.48, 6.0], "O53": [9.19, 1.22, 6.46], "O54": [0.64, 2.01, 7.7], "O55": [7.22, 1.41, 1.57], "O56": [8.78, 5.78, 3.1], "O57": [8.95, 8.87, 4.18], "O58": [8.04, 3.49, 6.53], "O59": [10.03, 2.57, 10.71], "O60": [1.28, 5.42, 1.89], "O61": [6.84, 9.31, 5.75], "O62": [6.55, 7.17, 7.9], "O63": [6.74, 9.43, 1.44], "O64": [3.84, 0.51, 9.84], "O65": [0.08, 9.72, 2.98], "O66": [2.2, 4.15, 8.12], "Si67": [9.97, 5.73, 4.25], "Si68": [1.35, 4.88, 9.32], "Si69": [1.69, 7.78, 10.83], "Si70": [1.44, 6.79, 2.74], "Si71": [4.1, 8.18, 6.9], "Si72": [7.39, 8.16, 8.93], "Si73": [6.05, 1.45, 4.75], "Si74": [6.26, 7.97, 1.94], "Si75": [8.14, 5.13, 6.73], "Si76": [8.88, 3.58, 0.58], "Si77": [2.27, 5.05, 0.65], "Si78": [10.57, 2.9, 3.01], "Si79": [2.83, 0.15, 0.1], "Si80": [5.19, 6.1, 0.76], "Si81": [2.08, 2.7, 7.38], "Si82": [3.43, 8.73, 1.81], "Si83": [6.05, 4.27, 4.82], "Si84": [6.04, 6.73, 4.68], "Si85": [7.97, 2.02, 7.12], "Si86": [0.76, 10.09, 9.39], "Si87": [3.78, 5.25, 3.12], "Si88": [1.28, 9.05, 6.69], "Si89": [0.08, 6.16, 6.92], "Si90": [3.43, 7.88, 4.6], "Si91": [3.47, 0.17, 8.29], "Si92": [5.33, 7.04, 9.05], "Si93": [7.73, 2.02, 2.98], "Si94": [10.62, 0.82, 7.11], "Si95": [6.78, 2.12, 9.77], "Si96": [1.5, 4.24, 4.89], "Si97": [6.36, 10.09, 7.05], "Si98": [6.67, 4.49, 9.46], "Si99": [7.17, 0.12, 0.64], "Si100": [3.39, 0.25, 3.37], "Si101": [0.43, 0.3, 4.22], "Si102": [3.54, 2.79, 4.89], "Si103": [10.03, 8.44, 3.06], "Si104": [8.55, 6.32, 1.54], "Si105": [0.7, 2.42, 0.31], "Si106": [5.05, 2.54, 7.3], "Si107": [9.27, 5.8, 9.52], "Si108": [8.68, 0.1, 9.11], "Si109": [9.56, 8.53, 10.86], "Si110": [7.42, 9.37, 4.25], "N111": [9.88, 8.8, 6.12]}}, "gap_in_hse06_ev": 4.23, "gap_in_r2scan_ev": 3.28, "levels": [{"charges": "+1/0", "above_valence_edge_in_hse06_ev": 1.09, "below_conduction_edge_in_hse06_ev": 3.15, "above_valence_edge_in_r2scan_ev": 0.43}, {"charges": "0/−1", "above_valence_edge_in_hse06_ev": 0.64, "below_conduction_edge_in_hse06_ev": 3.59, "above_valence_edge_in_r2scan_ev": 0.01}, {"charges": "−1/−2", "above_valence_edge_in_hse06_ev": 2.96, "below_conduction_edge_in_hse06_ev": 1.28, "above_valence_edge_in_r2scan_ev": 2.07}, {"charges": "+1/−1", "above_valence_edge_in_hse06_ev": 0.86, "below_conduction_edge_in_hse06_ev": 3.37, "above_valence_edge_in_r2scan_ev": 0.22}], "vertical_levels": [{"from_charge": "+1", "to_charge": "0", "above_valence_edge_in_hse06_ev": 2.57, "below_conduction_edge_in_hse06_ev": 1.67}, {"from_charge": "0", "to_charge": "+1", "above_valence_edge_in_hse06_ev": -0.4, "below_conduction_edge_in_hse06_ev": 4.64, "notes_on_hse06": ["Here it lies within the valence band."]}, {"from_charge": "0", "to_charge": "−1", "above_valence_edge_in_hse06_ev": 4.13, "below_conduction_edge_in_hse06_ev": 0.11}], "u_by_charge_in_hse06_ev": {"0": -0.44, "−1": 2.32}, "states_in_hse06": [{"charge": "+1", "unpaired_electrons": 0, "carriers": "on or beside the defect", "lowest_of_the_charges_tried_at_fermi_levels": "below 0.86 eV", "formation_energy_in_hse06_ev": 1.68, "formation_energy_in_r2scan_ev": 2.29, "correction_included_in_hse06_ev": 0.4, "bonds_of_the_added_N": "N at 1.23, Si at 1.94 Å", "N_atoms_that_moved_over_1.2_angstrom_and_may_have_moved_the_defect": 1, "new_bonds_between_anions": ["N14–N111 at 1.23 Å"], "unpaired_electrons_tried_in_either_method": [0, 2], "starts": {"HSE06": 2, "r²SCAN": 23}, "largest_force_ev_per_angstrom": 0.028, "relaxed_positions_of_atoms_that_moved_over_0.15_angstrom": {"N14": [0.48, 10.24, 5.93], "N17": [10.92, 7.27, 3.67], "N36": [0.48, 2.17, 2.08], "N39": [1.48, 3.69, 10.77], "N44": [8.78, 3.45, 2.24], "O45": [6.36, 0.79, 10.62], "O47": [1.86, 0.81, 3.67], "O50": [9.69, 1.77, 3.8], "O55": [7.87, 1.27, 1.65], "O56": [8.78, 5.95, 3.14], "O57": [8.99, 9.02, 4.03], "O65": [-0.19, 9.94, 2.31], "Si67": [9.96, 5.91, 4.27], "Si78": [10.27, 3.2, 2.98], "Si88": [1.34, 8.93, 6.87], "Si93": [7.99, 1.98, 3.12], "Si94": [10.63, 0.94, 7.24], "Si99": [7.34, 0.11, 0.72], "Si101": [0.26, 0.75, 3.22], "Si103": [10.03, 8.57, 2.88], "N111": [11.3, 10.23, 4.73]}}, {"charge": "0", "unpaired_electrons": 1, "carriers": "on or beside the defect", "formation_energy_in_hse06_ev": 2.77, "formation_energy_in_r2scan_ev": 2.72, "bonds_of_the_added_N": "N at 1.34, Si at 1.80 Å", "N_atoms_that_moved_over_1.2_angstrom_and_may_have_moved_the_defect": 1, "new_bonds_between_anions": ["N14–N111 at 1.34 Å"], "atoms_with_most_spin": [{"atom": "N111", "spin": 0.69}, {"atom": "N14", "spin": 0.17, "from_the_added_atom_angstrom": 1.3, "bonds": "N at 1.34, Si at 1.72, Si at 1.74 Å"}], "unpaired_electrons_tried_in_either_method": [1, 3], "starts": {"HSE06": 2, "r²SCAN": 34}, "largest_force_ev_per_angstrom": 0.014, "relaxed_positions_of_atoms_that_moved_over_0.15_angstrom": {"N17": [10.93, 7.27, 3.67], "N36": [0.45, 2.15, 2.1], "N39": [1.48, 3.68, 10.78], "N44": [8.76, 3.47, 2.23], "O45": [6.36, 0.8, 10.62], "O47": [1.93, 0.87, 3.59], "O50": [9.62, 1.81, 3.81], "O55": [7.84, 1.28, 1.66], "O56": [8.77, 5.95, 3.15], "O57": [8.93, 8.97, 4.0], "O65": [-0.21, 9.96, 2.24], "Si67": [9.96, 5.91, 4.26], "Si78": [10.24, 3.19, 2.99], "Si93": [7.99, 1.98, 3.13], "Si99": [7.33, 0.11, 0.72], "Si101": [0.3, 0.69, 3.28], "Si103": [10.06, 8.61, 2.91], "Si105": [0.6, 2.33, 0.4], "N111": [11.16, 10.19, 4.63]}}, {"charge": "−1", "unpaired_electrons": 0, "carriers": "on or beside the defect", "lowest_of_the_charges_tried_at_fermi_levels": "above 0.86 eV and below 2.96 eV", "formation_energy_in_hse06_ev": 3.41, "formation_energy_in_r2scan_ev": 2.73, "correction_included_in_hse06_ev": 0.2, "bonds_of_the_added_N": "N at 1.48, Si at 1.69, Si at 1.75 Å", "N_atoms_that_moved_over_1.2_angstrom_and_may_have_moved_the_defect": 1, "new_bonds_between_anions": ["N34–N111 at 1.48 Å"], "other_minima": [{"uncorrected_energy_over_this_in_hse06_ev": 0.58, "unpaired_electrons": 0}], "unpaired_electrons_tried_in_either_method": [0, 2], "starts": {"HSE06": 2, "r²SCAN": 26}, "largest_force_ev_per_angstrom": 0.026, "relaxed_positions_of_atoms_that_moved_over_0.15_angstrom": {"N3": [6.98, 5.57, 5.33], "N4": [8.86, 7.49, 9.87], "N13": [9.32, 5.28, 0.41], "N22": [5.17, 5.47, 10.18], "N30": [7.67, 9.45, 8.14], "N34": [7.91, 5.28, 8.95], "N35": [9.63, 5.87, 5.84], "N43": [5.8, 2.96, 8.75], "O48": [6.09, 7.69, 9.06], "O51": [3.77, 7.19, 8.15], "O53": [9.24, 1.44, 6.48], "O58": [8.0, 3.7, 6.78], "O62": [5.66, 5.29, 7.88], "Si72": [7.66, 7.79, 8.68], "Si75": [8.15, 5.34, 6.48], "Si92": [5.05, 6.45, 8.8], "Si98": [6.38, 4.51, 9.33], "Si107": [9.34, 5.81, 9.7], "N111": [8.01, 6.28, 7.87]}}, {"charge": "−2", "unpaired_electrons": 1, "carriers": "on or beside the defect", "lowest_of_the_charges_tried_at_fermi_levels": "above 2.96 eV", "formation_energy_in_hse06_ev": 6.37, "formation_energy_in_r2scan_ev": 4.8, "correction_included_in_hse06_ev": 0.92, "bonds_of_the_added_N": "Si at 1.68, Si at 1.77 Å", "N_atoms_that_moved_over_1.2_angstrom_and_may_have_moved_the_defect": 1, "atoms_with_most_spin": [{"atom": "N111", "spin": 0.8}], "unpaired_electrons_tried_in_either_method": [1], "starts": {"HSE06": 1, "r²SCAN": 25}, "largest_force_ev_per_angstrom": 0.012, "relaxed_positions_of_atoms_that_moved_over_0.15_angstrom": {"N3": [7.01, 5.53, 5.36], "N22": [5.33, 5.49, 10.12], "N34": [8.13, 5.01, 8.64], "O48": [6.16, 7.77, 9.09], "O51": [3.87, 7.17, 8.15], "O53": [9.24, 1.44, 6.49], "O58": [7.82, 3.63, 6.6], "O61": [6.73, 9.4, 5.7], "O62": [5.87, 5.4, 7.81], "Si72": [7.68, 7.98, 8.53], "Si75": [7.98, 5.43, 6.81], "Si92": [5.2, 6.5, 8.78], "Si98": [6.56, 4.53, 9.27], "N111": [7.75, 7.16, 7.07]}}]}